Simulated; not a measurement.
{"formula": "SrCrO4", "space_group": "I4_1/a", "property": "Seebeck coefficient against doping and temperature", "of": {"carriers": "holes"}, "method": {"name": "Boltzmann equation at a constant relaxation time, on HSE06's bands with spin–orbit coupling, as our own script fitted them to its levels and r²SCAN's", "program": "The DFT code and BoltzTraP2 26.3.1", "known_error": "In our only tests with gaps over 1 eV in r²SCAN, on three oxides and TiCoSb, whose gaps reach 2.2 eV, it fell short of all 14 measured coefficients, typically by a third."}, "notes": ["BoltzTraP2 interpolated the bands from 109 k-points that symmetry leaves distinct, and misses further points near the edges by about 1 meV.", "Each mass is that of one parabolic band with as many holes and the same conductivity or Seebeck coefficient.", "The values without an axis are for grains of all orientations side by side.", "While one sign of carrier conducts, the coefficient depends on how the relaxation time changes with energy, and not on its length. The second set of values has scattering in proportion to the density of states, which in doped crystals missed measurements by more, nearly always falling short, and sometimes had the wrong sign.", "Doping only moves the Fermi level in the static crystal's bands, which is crude at 10²¹ per cm³. Phonon drag and polarons are left out, and whether the crystal can be so doped or so heated isn't calculated.", "The remaining notes are on the crystal's structure and ground state.", "In a chromate or an alkali metal's vanadate, the gap in r²SCAN can be too wide, as four were by 15 to 23% in our tests."], "caution": "Some of these results are doubtful; see the notes after them.", "structure": {"origin_choice": 2, "cell": {"a": 5.189, "c": 12.325}, "sites": [["Sr", "4a", 0, 0.25, 0.125], ["Cr", "4b", 0, 0.25, 0.625], ["O", "16f", 0.1067, 0.0101, 0.6995]], "relaxed_in": "r²SCAN", "starting_structure": "a calculated one from the Open Quantum Materials Database"}, "values": {"net_doping_per_cm3": [1e+18, 1e+19, 1e+20, 1e+21], "seebeck_coefficient_microvolt_per_K": {"300 K": [739, 540, 343, 153], "600 K": [814, 616, 418, 223], "900 K": [858, 659, 461, 265]}, "seebeck_coefficient_with_scattering_by_density_of_states_microvolt_per_K": {"300 K": [697, 498, 302, 116], "600 K": [776, 578, 380, 186], "900 K": [829, 631, 433, 238]}, "seebeck_coefficient_by_axis_microvolt_per_K": {"a": {"300 K": [733, 534, 337, 148], "600 K": [814, 616, 418, 224], "900 K": [860, 662, 464, 268]}, "c": {"300 K": [761, 563, 365, 171], "600 K": [813, 615, 416, 217], "900 K": [849, 650, 452, 254]}}, "conductivity_over_relaxation_time_1e18_per_ohm_m_s": {"300 K": [0.0075, 0.075, 0.75, 6.7], "600 K": [0.0054, 0.054, 0.53, 5.0], "900 K": [0.0042, 0.042, 0.42, 4.0]}, "conductivity_over_relaxation_time_by_axis_1e18_per_ohm_m_s": {"a": {"300 K": [0.0089, 0.089, 0.87, 7.6], "600 K": [0.0062, 0.061, 0.61, 5.7], "900 K": [0.0048, 0.048, 0.48, 4.6]}, "c": {"300 K": [0.0049, 0.049, 0.49, 4.9], "600 K": [0.0038, 0.038, 0.38, 3.6], "900 K": [0.0029, 0.029, 0.29, 2.8]}}, "fermi_level_below_the_valence_band_top_eV": {"300 K": [-0.17, -0.11, -0.05, 0.03], "600 K": [-0.39, -0.27, -0.15, -0.02], "900 K": [-0.63, -0.45, -0.27, -0.09]}, "conductivity_mass_in_electron_masses": {"300 K": [3.7, 3.7, 3.8, 4.2], "600 K": [5.2, 5.2, 5.3, 5.6], "900 K": [6.7, 6.7, 6.8, 7.1]}, "seebeck_mass_in_electron_masses": {"300 K": [6.7, 6.7, 6.6, 6.3], "600 K": [6.0, 6.0, 6.0, 5.8], "900 K": [5.6, 5.6, 5.6, 5.5]}, "highest_power_factor_over_relaxation_time_1e10_W_per_m_K2_s": {"300 K": 16, "600 K": 25, "900 K": 28}, "doping_at_that_power_factor_per_cm3": {"300 K": 8e+20, "600 K": 1e+21, "900 K": 1e+21}, "seebeck_coefficient_at_that_power_factor_microvolt_per_K": {"300 K": 174, "600 K": 223, "900 K": 265}, "gap_of_these_bands_eV": 3.85}, "ground_state": {"method": "r²SCAN", "program": "dft", "energy_above_hull_meV_per_atom": 14, "magnetic_order": "none"}, "notes_on_the_results": {"notes": ["The bands are r²SCAN's, corrected by a fit to HSE06's own levels at 39 k-points. Near the edges the fit misses a point that is left out of it by about 4 meV, on average.", "The bands have a gap of 3.85 eV, against a gap of 2.72 eV in r²SCAN with spin–orbit coupling.", "Within 0.3 eV of their top, the valence bands have maxima at a point near k = (0.21, 0.1, 0) (4 valleys) and at Γ (one valley, 0.17 eV lower). Here k is in the reciprocal axes of the conventional cell. Valleys with a barrier of under 15 meV between them count as one.", "The highest power factor is sought among the dopings of 10¹⁷ to 10²¹ per cm³ that give the coefficient the carriers' own sign, and leave the Fermi level within 0.5 eV of the gap. At 600 and 900 K it is still rising at one of those limits.", "The remaining notes are on the crystal's structure and ground state.", "The crystal lies 14 meV per atom above another structure of this formula, a measured one (COD 9014695) in space group P2_1/c."]}, "run_times": {"this_property": ["r²SCAN+SOC single point with band energies, 4 runs (12 atoms, 75 k-points): from 7 s (bands at 8 k-points) to 19 s (bands at 86 k-points) on 16 vCPUs (AMD EPYC), summing to 47 s.", "Gaussian-process model of a hybrid's correction to the bands, 3 runs: 1 to 2 s each on 4 vCPUs (AMD EPYC), summing to 4 s.", "HSE06+SOC single point with band energies, 2 runs (12 atoms, 32 k-points, light settings): 72 s (bands at 13 k-points) and 95 s (bands at 18 k-points) on 16 vCPUs (AMD EPYC).", "BoltzTraP2, band interpolation and Boltzmann transport (12 atoms, 10 bands, 109 irreducible k-points): 5 s on 4 vCPUs (AMD EPYC).", "BoltzTraP2, band interpolation and search for valleys (12 atoms, 10 bands, 109 irreducible k-points): 2 s on 4 vCPUs (AMD EPYC).", "Together these used 58 vCPU-minutes."]}}